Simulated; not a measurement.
{"fragment": "AlH(CH3)", "formula": "AlCH4", "covered_by": "(MeCp)*, 5 in the cell, or 2.5 a nm²", "abbreviations": {"MeCp": "methylcyclopentadienyl, C6H7"}, "face": "Al₃Sc(111)", "about": "Part of a network of reactions for the thermal atomic layer deposition of Al3Sc on itself. The slab was cut from the crystal at rev-vdW-DF2's lattice (a = 4.094 Å), and is 7.3 Å thick, with its lowest 50% of atoms held and Al and Sc outermost. In rev-vdW-DF2 it had the lowest surface energy of 9 endings of 5 low-index faces that aren't polar, each in its smallest cell, at chemical potentials midway between those of the film's equilibria with its two neighbouring solids. In rev-vdW-DF2's tests of this slab with Cl, CO and an adatom, a finer k-mesh than the energies' moved an energy of adsorption by up to 0.03 eV (2.3%), a wider cell (where the site was the same) by 0.04 eV (2.8%), and more held layers by 0.11 eV (7.6%), where the percentages are of those energies' mean size.", "method": "Plane-wave PAW DFT in our DFT code. rev-vdW-DF2 made the structures and vibrations, from starts that learned potentials proposed, and r²SCAN+rVV10, optB88-vdW and RPBE are single points on those structures. optB88-vdW is close kin to rev-vdW-DF2, so their agreement shows little. RPBE has no dispersion, so it binds large fragments too weakly, to the slab and to each other. A star marks what is adsorbed. Energies are electronic, with no zero-point energy unless they say so. PET-MAD ran with D3 dispersion. The slab is Al84Sc28, with its lowest 56 atoms held, in a cell of 2.03 nm² by 25 Å, with a dipole correction. Its k-mesh is 2×2 shifted for structures and 2×2 shifted for energies, which are extrapolated from a Gaussian smearing of 0.2 eV. Each energy had a search for lower electronic states. rev-vdW-DF2's also tested for a magnet, and the other methods have spin only where it found one. In a bond or a structure the slab's atoms are marked (s) and the layer's (l), and z is from the slab's highest atom under the layer alone. Atoms count as bonded within 1.22 times the sum of their covalent radii plus 0.1 Å, and hollows of different stacking aren't told apart. Wavenumbers are with the slab held still, so by the reduced mass the stretch of a bond to one of its atoms is too low, by up to about half where that atom is much the lighter. The layer is held still too, so the stretch of a heavy atom's bond to one of its light atoms can be several times too low. The layer's copies are spectators, and whatever the equation names is added to them. Every structure has that same count, which stay whole on the slab but are arranged anew, and its energy is taken against the layer alone, as its own search arranged it, which needn't be the lowest way. What is added can squeeze the spectators into the rest of a small cell, which can cost more than on a wide face at this coverage. Only a metal atom that is added, bare or in a complex, may bond to spectators, and not if one of its ligands is their like. Any other bond to one counts as another species, and so as another step. Whether such a layer would form, or last at a process's temperature, isn't tested here.", "the_layer_alone_in_rev-vdW-DF2": {"copies_by_their_bonds": {"C to 1 Sc (×5)": 5}, "it_rebuilds_the_face": "It moves atoms of the slab by up to about 1.3 Å."}, "known_errors": ["Against 9 binding energies of H, O and small molecules on Ru, Rh and Ir, derived from measurements, the mean absolute error was 0.33 eV (29% of the mean size) in rev-vdW-DF2, 0.49 (43%) in r²SCAN+rVV10, 0.33 (29%) in optB88-vdW and 0.29 (25%) in RPBE. In rev-vdW-DF2, all of them were too strong. RPBE's error is mostly that of NH₃ and two alkanes, which it binds too weakly or not at all. In rev-vdW-DF2, 7 differences between them of over 0.2 eV (0.61 on average) were 25% off, and 100% had the right sign. So rev-vdW-DF2 missed our pass mark (0.2 eV and 25%, with differences under 50% off and 85% right in sign). Trends between faces are barely tested. No measured case had a halogen, a precursor or a large ligand, or was on Mo or a compound.", "In all 26 whole reactions that were checked against tabulated enthalpies (of metal halides, carbonyls and RuO₄), all four methods put the way from the gaseous precursor to the film too far uphill, by a mean 1.6 to 1.9 eV a molecule (47% to 57% of the mean size). Their spread doesn't show this error, and how it's shared among the steps is unknown.", "That check is of clean faces. Among spectators only two values were checked, water's binding among O on Ru and CO's barrier to burning among O on Rh (with 0.44 of a layer, against the measured 0.5), and the mean absolute error was 0.18 eV (20% of the mean size) in rev-vdW-DF2, 0.33 (37%) in r²SCAN+rVV10, 0.18 (21%) in optB88-vdW and 0.27 (30%) in RPBE. These are too few for a pass.", "A lower arrangement may exist. A fragment that is no step's reactant has seldom had such a start.", "Of 161 random states and tops on covered faces, a search twice as long from another seed found one lower by over 0.1 eV for 29 (18%), by 1.12 eV at most, and only a higher one for 25. It found one for 1 of the 2 that had none.", "In 14 random cases with no spin in the narrower cells, VASP's r²SCAN+rVV10 gave the saddles' heights over their two ends within 0.008 eV of this program's on average (1.0% of their mean size), and 0.04 eV at worst."], "search": "The learned potential PET-MAD relaxed 126 starts, and then 64 changes to the lowest. Some were set aside, as it broke up (3 starts); a spectator broke up (1 start). Another learned potential relaxed the lowest again. DFT relaxed 4 of the proposed structures.", "reaction": "Al(solid) + CH4(g) → AlH(CH3)*", "its_energy_eV": {"covered": {"rev-vdW-DF2": -0.12, "r²SCAN+rVV10": -0.09, "optB88-vdW": -0.3, "RPBE": 0.62, "range": "0.92 eV, 326% of their mean size (0.21 eV without RPBE)", "signs": "differ, but only by RPBE's"}, "clean": {"rev-vdW-DF2": -0.32, "r²SCAN+rVV10": -0.3, "optB88-vdW": -0.45, "RPBE": 0.06}}, "rise_from_the_clean_face_eV": {"rev-vdW-DF2": 0.2, "r²SCAN+rVV10": 0.21, "optB88-vdW": 0.15, "RPBE": 0.56, "range": "0.41 eV, 146% of their mean size (0.06 eV without RPBE)", "signs": "agree"}, "in_rev-vdW-DF2": {"bonded": "Al to 2 Al and 1 Sc; H to 1 Sc", "bonded_on_the_clean_face": "Al to 2 Al and 1 Sc; H to 1 Sc", "bonds_to_the_slab_Å": {"Al1–Sc(s)": [2.68], "Al1–Al(s)": [2.73, 2.73], "H6–Sc(s)": [2.0]}, "own_bonds_Å": {"Al1–C2": 1.98, "C2–H3": 1.1, "C2–H4": 1.1, "C2–H5": 1.1, "Al1–H6": 1.68}, "bader_charge_e": -0.26, "bader_charges_e": {"Al1": 1.21, "C2": -0.72, "H3": 0.01, "H4": 0.0, "H5": 0.0, "H6": -0.76}, "work_function_eV": {"the_layer_alone": 3.78, "with_it": 3.84}, "wavenumbers_cm-1": "85 107 129 155 189 219 434 614 640 649 1138 1175 1403 1408 1462 2939 3009 3025", "to_the_nearest_spectators_Å": ["H5–H(l) 2.28", "H6–H(l) 2.72", "Al1–H(l) 2.92"], "structure_Å": "Al1 0.00 0.00 0.86; C2 -0.16 0.48 2.77; H3 0.53 1.28 3.08; H4 0.08 -0.42 3.35; H5 -1.17 0.80 3.05; H6 0.55 -1.58 0.67; Sc(s) 0.52 -1.47 -1.33; Al(s) 1.12 1.38 -1.22; Al(s) -1.71 0.41 -1.24; H(l) -2.10 2.54 1.92; H(l) 1.19 -4.10 1.45; H(l) -2.08 -1.88 1.67"}, "notes": ["Some of the clean face's values are from a cell of another width."], "doubts": ["Some of these results are doubtful; see the notes after them."], "notes_on_the_results": {"doubts": ["AlH(CH3)*, with the layer, moves an atom of the slab by about 1.35 Å, so it doesn't simply lie on the face as that was cut.", "In rev-vdW-DF2 1 of 5 starts of AlH(CH3)* on the clean face didn't stay as they were. The lowest of those became Al(CH3)* + H*, 0.14 eV above the given state, which may be short-lived."]}, "run_times": ["a search for a fragment's layers with the learned potential PET-MAD (229 atoms): 9,139 s on 16 vCPUs (AMD EPYC).", "anneals by molecular dynamics, and relaxations with a learned potential, and not DFT (177 atoms): 82 s on one shared H100.", "relaxations with a learned potential, and not DFT, 2 runs (177 to 183 atoms): 2 to 4 s each on one shared H100.", "rev-vdW-DF2 relaxation of a slab in our DFT code, 8 runs (177 to 183 atoms): 141 to 713 s each on 16 vCPUs (AMD EPYC, Intel Xeon).", "rev-vdW-DF2 single point on a slab in our DFT code, with a search for lower electronic states, 4 runs (177 to 183 atoms): 137 to 505 s each on 16 vCPUs (AMD EPYC, Intel Xeon).", "a search for a fragment's poses with the learned potential PET-MAD (118 atoms): 247 s on 16 vCPUs (AMD EPYC).", "a search for a fragment's poses among spectators with the learned potential PET-MAD (183 atoms): 2,059 s on 16 vCPUs (AMD EPYC).", "r²SCAN+rVV10 single point on a slab in our DFT code, with a search for lower electronic states, 2 runs (177 to 183 atoms): 215 to 469 s each on 16 vCPUs (AMD EPYC, Intel Xeon).", "optB88-vdW single point on a slab in our DFT code, with a search for lower electronic states, 2 runs (177 to 183 atoms): 42 to 111 s each on 16 vCPUs (AMD EPYC, Intel Xeon).", "RPBE single point on a slab in our DFT code, with a search for lower electronic states, 2 runs (177 to 183 atoms): 36 to 37 s each on 16 vCPUs (AMD EPYC).", "rev-vdW-DF2 force constants of an adsorbate by finite differences in our DFT code (183 atoms): 888 s on 16 vCPUs (AMD EPYC)."]}